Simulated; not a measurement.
{"formula": "CdGaSbS", "space_group": "R3m", "property": "barrier to an ion's migration", "of": {"ion": "Cd", "charge": 2, "mechanism": "vacancy", "path": "the easiest"}, "method": {"name": "HSE06 in a supercell, on paths from nudged elastic bands in the learned potential PET-MAD", "program": "The DFT code, with UPET 0.3.1 and ASE 3.30 for the paths", "known_error": "In our tests on 21 barriers of charged defects in insulators, nearly all of them vacancies, HSE06 missed the measured one by 0.16 eV on average and was too low in 17, where r²SCAN missed by 0.13 eV."}, "notes": ["The barrier is the least energy, above the lowest form of one isolated vacancy, at which the hops that were found join into an endless path. The energy to make the vacancy, its binding to other defects, and zero-point motion are left out.", "The potential's own figures and the size corrections come from structures that the learned potential PET-MAD relaxed and DFT didn't. The potential was trained on r²SCAN, and has no notion of charge.", "Each energy has its own size correction, for the strain between the defect and its periodic copies, which the potential finds in a cell of 256 atoms. By a sum over point charges, the charge's interaction with its copies makes the barrier too high by about 0.5 eV divided by the static permittivity, which wasn't calculated.", "HSE06 samples the supercell's whole zone with a mesh of 4 k-points.", "The search follows a limited number of forms and hops, and can miss a lower path.", "Fixed settings of the search for hops, unless a run says otherwise: BFGS relaxes the defect's forms to 0.015 eV/Å or for 150 steps, whichever comes first. Each hop is first relaxed halfway along, in up to 5 of the roomiest ways past the atoms in between. Only hops that may bear on a barrier, and a few more, get a band, by one of those ways. Another way gets one only if its middle lies below that band's top, so a lower way can be missed. A band starts with 5 to 9 images between its ends, and has springs of 1 eV/Å² and the improved tangent. FIRE moves it to 0.3 eV/Å or for 25 steps, and then, with its top image climbing and looser limits for the others, to 0.04 eV/Å or for 80 steps. A band that passes a resting place is split there. A top image that hasn't settled is then moved on its own, by BFGS. A hop is given up if its ends relax to other places, if over 0.12 eV/Å is left on its top image, or if an atom jumps over 2.2 Å between images. In a larger cell BFGS relaxes each form and saddle to 0.01 eV/Å or for 110 steps, with a saddle kept from moving along its unstable mode, or along its band if none is found. It counts as lost there if its fastest atom's distance to one of its 4 nearest neighbours changes by over 0.3 Å. Any band still running 120 minutes into the search is stopped, and so is any relaxation at 180 minutes.", "Fixed settings of the denser bands in PET-MAD: up to 12 hops that still have no saddle, and may decide the easiest path or the barrier that was asked for, get such bands from two starts, and keep the lower. Those have 7 to 35 images between their ends, whatever number the run has set, and springs of 5 eV/Å². FIRE moves them whole for up to 250 steps, and only then do their top images climb, by BFGS. They are given up 220 minutes into the search, and in this potential the search's other two limits on time are 180 minutes longer than usual.", "Fixed settings of DFT's correction of a hop: it takes up to 10 quasi-Newton steps, which start from the potential's force constants and move no atom over 0.2 Å. They end once the next is predicted to change the energy by under 0.02 eV, or 0.06 after the last that is allowed, and that change is added. A saddle whose first forces reach 0.15 eV/Å (rms) is also tested by a step off it, if any step is left. HSE06 takes its own such steps after the semilocal functional's, from that one's geometry and force constants wherever it has settled the cell.", "The values leave out spin–orbit coupling.", "The remaining notes are on the crystal's structure and ground state.", "Without spin–orbit coupling, a narrow gap in r²SCAN+rVV10 of a compound of Sb, Te, Hg or Tl can be too wide as well as too narrow.", "With spin–orbit coupling a gap in r²SCAN+rVV10 is usually too narrow, so it needn't be nearer the real one than the gap without."], "values": {"barrier_eV": 0.85, "path_crosses_the_crystal": "in the ab plane", "hops_calculated_in_DFT": [{"between": "two Cd sites", "length_Å": 4.24, "direction": "along a", "saddle_above_the_lowest_form_eV": 0.85}], "neighbours_of_the_moving_ion": {"at_the_limiting_saddle": "1 S at 2.47 Å and 2 Sb at 3.00 Å", "nearest_other_atom_there": "S at 2.99 Å", "nearest_S_there_had_they_not_moved": "2.20 Å", "nearest_S_when_it_is_on_its_lattice_site": "3 at 2.60 Å"}, "size_correction_in_the_barrier_eV": -0.07, "by_the_learned_potential_alone": {"barrier_eV": 0.84, "energies_along_the_limiting_hop_without_size_correction_eV": [0.0, 0.19, 0.52, 0.81, 0.92, 0.78, 0.49, 0.18, 0.0], "limiting_hop_bows_by_Å": 0.7}}, "structure": {"cell": {"a": 4.239, "c": 20.65}, "sites": [["Cd", "3a", 0, 0, 0], ["Ga", "3a", 0, 0, 0.489], ["Sb", "3a", 0, 0, 0.8655], ["S", "3a", 0, 0, 0.3762]], "relaxed_in": "r²SCAN+rVV10", "starting_structure": "a calculated one, made by putting other elements into a structure from the Materials Project or the Crystallography Open Database and relaxing it with the learned potential PET-OMat"}, "ground_state": {"method": "r²SCAN+rVV10", "program": "dft", "energy_above_hull_meV_per_atom": 14, "magnetic_order": "none"}, "notes_on_the_results": {"notes": ["The supercell has 64 atoms and repeats every 12.0 Å, with the crystal's lattice held. The vacancy is made by removing Cd²⁺, against a uniform background charge, so no polaron goes with it. The lattice is r²SCAN+rVV10's, and HSE06's own could give another barrier. Nothing is added to HSE06 for the dispersion forces that the ground state's method has. The potential has no notion of charge, so its own energies may be those of another charge.", "For the vacancy, DFT's energy is that of a structure which the potential relaxed and DFT didn't, since DFT's forces on it were already small.", "For comparison, r²SCAN+rVV10 by the DFT code puts the limiting saddle 0.81 eV above the same form of the vacancy, with the same correction for the cell's size, where HSE06 has 0.85. r²SCAN+rVV10's forces were already small for the vacancy, which it left as the potential had relaxed it.", "On the vacancy as the potential had relaxed it, HSE06 found forces of 0.07 eV/Å (rms), for which the change from relaxing, under 0.02 eV, was only estimated. On the saddle as r²SCAN+rVV10 had relaxed it, HSE06 found forces of 0.03 eV/Å (rms), for which the change from relaxing, under 0.02 eV, was only estimated.", "In the supercell the potential has 0.92 eV for the saddle that limits its own easiest path, and on the same structures, with no atom moved, a second potential, PET-OMat, has 0.88 eV."]}, "run_times": {"this_property": ["HSE06 single point (4 atoms, 108 k-points): 12 s on 16 vCPUs (AMD EPYC).", "HSE06 single point, 2 runs (63 atoms, 4 k-points, charged cell): 1.9 to 2.8 min each on 32 vCPUs (Intel Xeon).", "The learned potential PET-MAD, relaxations and nudged elastic bands for a vacancy's hops, then single points of the smaller cell in PET-OMat (63 atoms, at least 1 path, minima and saddles relaxed again with 255 atoms): 88 s on 16 vCPUs (AMD EPYC).", "The learned potential PET-MAD, finite-difference Hessian to precondition DFT's steps, 2 runs (63 atoms): 62 s each on 4 vCPUs (AMD EPYC).", "r²SCAN+rVV10 single point (63 atoms, 4 k-points, charged cell): 66 s on 4 vCPUs (Intel Xeon).", "r²SCAN+rVV10 single point, 2 runs (63 atoms, 4 k-points, charged cell): 12 to 34 s each on 16 vCPUs.", "Together these used 3.3 vCPU-hours."]}}